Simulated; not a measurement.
{"formula": "Cs2U4Nb4O23", "space_group": "Cm", "property": "electric field gradients and quadrupole couplings", "method": {"name": "r²SCAN", "program": "dft", "known_error": "In our tests on 74 crystals, 83 quadrupole couplings of various elements lay typically 10% from the measured ones, and within 25% four times in five, though small ones can be far off."}, "notes": ["The gradients are for atoms at rest. Vzz is the tensor's principal value of largest size. A coupling is the size of eQVzz/h, for the isotope's tabulated quadrupole moment Q (Stone, IAEA, INDC(NDS)-0833, 2021). A site's number counts its element's sites in the structure's order. The gradients are calculated with harder PAW data than usual, which can change the gradients at elements other than U by about a tenth.", "Spin–orbit coupling is left out, which can move the gradients at and beside U. In our tests it moved some heavy elements' by next to nothing, and Bi's in Bi₂Se₃ by over half.", "The remaining notes are on the crystal's structure and ground state.", "Where empty 5f levels set the gap, that in r²SCAN can be far narrower than a hybrid functional's, and we haven't tested it against measurement.", "With spin–orbit coupling a gap in r²SCAN is usually too narrow, so it needn't be nearer the real one than the gap without."], "caution": "Some of these results are doubtful; see the notes after them.", "values": {"sites": {"Cs1": {"Vzz_1e21_V_per_m2": 3.65, "asymmetry": 0.94, "isotope": "133Cs", "quadrupole_coupling_size_MHz": 0.303, "highest_NQR_line_MHz": 0.059}, "Cs2": {"Vzz_1e21_V_per_m2": 6.22, "asymmetry": 0.29, "isotope": "133Cs", "quadrupole_coupling_size_MHz": 0.516, "highest_NQR_line_MHz": 0.11}, "U1": {"Vzz_1e21_V_per_m2": 86.0, "asymmetry": 0.25, "Vzz_axis": "towards a neighbouring O"}, "U2": {"Vzz_1e21_V_per_m2": 85.1, "asymmetry": 0.21, "Vzz_axis": "towards a neighbouring O"}, "Nb1": {"Vzz_1e21_V_per_m2": 7.53, "asymmetry": 0.71, "isotope": "93Nb", "quadrupole_coupling_size_MHz": 58.2, "highest_NQR_line_MHz": 9.3}, "Nb2": {"Vzz_1e21_V_per_m2": -4.9, "asymmetry": 0.93, "isotope": "93Nb", "quadrupole_coupling_size_MHz": 37.9, "highest_NQR_line_MHz": 5.85}, "O1": {"Vzz_1e21_V_per_m2": 2.06, "asymmetry": 0.24, "isotope": "17O", "quadrupole_coupling_size_MHz": 1.27, "highest_NQR_line_MHz": 0.378}, "O2": {"Vzz_1e21_V_per_m2": 3.41, "asymmetry": 0.33, "isotope": "17O", "quadrupole_coupling_size_MHz": 2.11, "highest_NQR_line_MHz": 0.62}, "O3": {"Vzz_1e21_V_per_m2": 1.84, "asymmetry": 0.44, "isotope": "17O", "quadrupole_coupling_size_MHz": 1.14, "highest_NQR_line_MHz": 0.331}, "O4": {"Vzz_1e21_V_per_m2": 1.89, "asymmetry": 0.8, "isotope": "17O", "quadrupole_coupling_size_MHz": 1.17, "highest_NQR_line_MHz": 0.32}, "O5": {"Vzz_1e21_V_per_m2": 1.09, "asymmetry": 0.36, "isotope": "17O", "quadrupole_coupling_size_MHz": 0.674, "highest_NQR_line_MHz": 0.197}, "O6": {"Vzz_1e21_V_per_m2": -2.84, "asymmetry": 0.45, "isotope": "17O", "quadrupole_coupling_size_MHz": 1.76, "highest_NQR_line_MHz": 0.508}, "O7": {"Vzz_1e21_V_per_m2": -3.02, "asymmetry": 0.1, "isotope": "17O", "quadrupole_coupling_size_MHz": 1.87, "highest_NQR_line_MHz": 0.56}, "O8": {"Vzz_1e21_V_per_m2": 1.17, "asymmetry": 0.04, "isotope": "17O", "quadrupole_coupling_size_MHz": 0.721, "highest_NQR_line_MHz": 0.216}, "O9": {"Vzz_1e21_V_per_m2": 1.17, "asymmetry": 0.11, "isotope": "17O", "quadrupole_coupling_size_MHz": 0.727, "highest_NQR_line_MHz": 0.217}, "O10": {"Vzz_1e21_V_per_m2": -2.67, "asymmetry": 0.42, "isotope": "17O", "quadrupole_coupling_size_MHz": 1.65, "highest_NQR_line_MHz": 0.481}, "O11": {"Vzz_1e21_V_per_m2": -3.17, "asymmetry": 0.07, "isotope": "17O", "quadrupole_coupling_size_MHz": 1.96, "highest_NQR_line_MHz": 0.589}, "O12": {"Vzz_1e21_V_per_m2": 1.19, "asymmetry": 0.15, "isotope": "17O", "quadrupole_coupling_size_MHz": 0.737, "highest_NQR_line_MHz": 0.22}, "O13": {"Vzz_1e21_V_per_m2": 1.98, "asymmetry": 0.91, "isotope": "17O", "quadrupole_coupling_size_MHz": 1.22, "highest_NQR_line_MHz": 0.328}}}, "structure": {"cell": {"a": 10.795, "b": 13.783, "c": 7.68, "beta": 90.35}, "sites": [["Cs", "2a", 0, 0, 0], ["Cs", "2a", 0.0274, 0, 0.498], ["U", "4b", 0.2328, 0.2708, 0.261], ["U", "4b", 0.2753, 0.2449, 0.7406], ["Nb", "4b", 0.4979, 0.1104, 0.5016], ["Nb", "4b", 0.4981, 0.1347, 0.0014], ["O", "2a", 0.3966, 0, 0.4286], ["O", "2a", 0.4688, 0, 0.0048], ["O", "2a", 0.5948, 0, 0.5844], ["O", "4b", 0.0451, 0.3658, 0.2521], ["O", "4b", 0.1416, 0.1614, 0.2429], ["O", "4b", 0.1473, 0.3045, 0.5309], ["O", "4b", 0.1551, 0.3127, 0.966], ["O", "4b", 0.1823, 0.1367, 0.7552], ["O", "4b", 0.3246, 0.3797, 0.2667], ["O", "4b", 0.3546, 0.2007, 0.4691], ["O", "4b", 0.3625, 0.215, 0.0356], ["O", "4b", 0.3696, 0.3529, 0.7376], ["O", "4b", 0.455, 0.142, 0.7509]], "relaxed_in": "r²SCAN", "starting_structure": "a calculated one from the Materials Project"}, "ground_state": {"method": "r²SCAN", "program": "dft", "energy_above_hull_meV_per_atom": 0, "magnetic_order": "none"}, "notes_on_the_results": {"notes": ["Where the asymmetry is near 1, Vzz's sign and axis say little.", "The remaining notes are on the crystal's structure and ground state.", "The ground state's band edges weren't searched for again with spin–orbit coupling, so its gap with that may be too wide."]}, "run_times": {"this_property": ["r²SCAN single point with electric field gradients (33 atoms, 80 k-points, 800 eV cutoff): 4.0 min on 16 vCPUs (Intel Xeon)."]}}